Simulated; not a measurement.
{"film": "amorphous In₂O₃", "defect": "an oxygen vacancy", "method": "Plane-wave PAW DFT in VASP 6.6.1, with the potentials In_d, Ga_d_GW, Zn, O and H, at 450 eV, in a periodic amorphous cell of about 72 metal atoms, made self-consistent at the one k-point (¼, ¼, ¼). Each run begins with a rough one in PBEsol, which in a charged cell gives a BRMIX warning, as it starts from neutral atoms. Every run is a single point at a structure that r²SCAN relaxed in our DFT code, in a cell that a learned potential had quenched. A defect's structure is a minimum from a search about one site. It needn't be the lowest there, nor its charge the stable one. The cell has one defect for about 100 O, and a uniform background cancels any charge. Its O are matched to the perfect film's by the least movement, which also names any vacant site, and a distance from the defect is from the nearest of that site and its H. The O K edge is the absorption of X-rays by one O's 1s electron, in the dipole approximation, as the mean of three polarisations. The cell is made self-consistent, without spin, with a whole 1s electron or half of one taken from that O and from the cell, in the meta-GGA r²SCAN or LAK. With that density held, the empty levels are found at four special k-points. A line's energy is its level, plus the cost in total energy of the whole hole in the same functional, plus one constant for each method, which puts crystalline ZnO's highest peak at 537.6 eV, the median of seven published spectra, which span 1.1 eV. Lines are Gaussians, 1 eV wide at half height, and there are no vibrations or excitations of a second electron. Everything is for 528 to 548 eV. The edge is where the cross-section first reaches 0.25 Mb, the mean energy is weighted by it, and a peak is a maximum that stands out by 3% of the highest. An initial-state shift is the depth of r²SCAN's 1s level with no hole, less the mean in the perfect cell. For that, the levels of the half of the atoms that lie furthest from the defect are aligned with the perfect cell's. The O is the hydroxyl's, or at a vacancy the one within 4 Å whose level the vacancy changes most, up or down. It's compared with the O at the same site of the perfect film. A film's spectrum would be the mean over all its O. The initial-state shifts aren't corrected for the charged defect's periodic images or background. In, Ga and Zn count as bonded to O within 2.65, 2.35 and 2.5 Å, and to H within 2.45, 2.2 and 2.25, and H to O within 1.3.", "film's_making": "The film is modelled by 7 cubic, periodic and stoichiometric cells of 180 atoms, with no surface and no hydrogen of their own. A learned potential cooled each from a melt, at 30 K/ps from 1,900 to 700 K, at no pressure. Most compositions were cooled more slowly, but those like this one then tend to crystallise. 5 more of this film's cells were dropped for beginning to crystallise. r²SCAN relaxed the cells to zero pressure, though a cube keeps a shear stress of about 1 GPa, and aged them: it put a vacancy (neutral, and +2) or a proton at each O, or a hydride beside each metal atom, relaxed, undid that and relaxed again, and kept any form that was over 0.04 eV lower with no O–O or metal–metal bond. A wider search can still find lower ones. A sputtered or ALD film isn't made so, and its structure may differ.", "known_errors": "At three sites in r²SCAN with a whole hole, a 3×3×3 mesh in place of the four k-points changed the cross-section by 1% on average, and moved the edge and peaks by at most 0.1 eV, though a faint peak can come or go. No larger cell was tried, and no second code has repeated a spectrum.", "lab_check": "Six measured peaks of crystalline β-Ga₂O₃, In₂O₃ and Mg(OH)₂ were compared with our nearest ones. On the scale that we had fixed beforehand, from the highest peaks of ZnO and MgO, r²SCAN's with a whole hole were 1.0 eV off on average, or 30% of the peaks' spacing, which misses our bar of 15%. That matched different peaks of MgO, so after seeing the spectra we set the scale here on ZnO alone. On it the miss is 0.5 eV (15%) with a whole hole in either functional, which is no fresh test. Half a hole does as well on the oxides, but gives no separate first peak in the hydroxide. The heights weren't checked, and we found no measured spectrum of a film like these or of a defect.", "series": "O K edges: oxygen vacancies in amorphous In₂O₃", "cell": {"name": "cell 1, site 90", "atoms_with_no_defect": "In72 O108", "side_Å": 13.46, "film's_density_g/cm³": 6.77}, "charge": "+2", "metals_about_the_vacant_site_in_the_perfect_film": "In4", "atoms_within_4_Å_of_the_defect_or_described_below,_by_their_numbers_in_this_cell,_xyz_in_Å": "the vacant site: 0.00 0.00 0.00; O 73: -0.96 1.46 -0.91; O 155: 1.82 0.10 0.80; In 46: -1.99 -0.06 0.18; In 40: 1.09 2.04 0.43; O 172: -1.22 -1.46 1.60; In 61: 0.96 -1.43 1.87; O 147: -1.50 -1.97 -0.89; In 18: 0.05 0.59 -2.59; O 145: 1.94 1.41 -1.65; O 124: 0.84 -1.41 -2.46; O 128: -0.25 2.13 2.05; In 43: 0.44 -2.94 -1.12; O 89: 1.70 -2.93 0.54; In 27: 3.46 0.45 -0.55; O 122: -2.92 0.74 1.94; O 171: 0.44 -0.47 3.62; O 86: -3.50 0.10 -1.31; O 78: -1.47 -0.73 -3.52", "about_this_form": ["The film doesn't go back once this defect is undone, so its changes include a lasting rearrangement."], "O": "atom 73", "is": "the most changed O within 4 Å", "neighbours_(and_how_many_O_each_metal_has)": "In at 2.13 Å (5 O), In at 2.15 Å (6 O), In at 2.51 Å (6 O), In at 2.54 Å (6 O)", "from_the_defect_Å": 1.97, "in_the_perfect_film": "In at 2.10 Å (6 O), In at 2.11 Å (6 O), In at 2.13 Å (6 O)", "moved_from_there_Å": 0.79, "initial-state_shift_in_r²SCAN_eV": 0.7, "of_which_the_change_from_the_perfect_film_eV": 0.85, "absorption_in_the_perfect_film": {"cross-section_in_Mb_at_every_0.5_eV_from_528_eV": {"r²SCAN, whole hole": "0.00 0.00 0.00 0.00 0.02 0.05 0.14 0.34 0.64 0.91 1.01 0.89 0.74 0.64 0.55 0.51 0.53 0.59 0.62 0.57 0.54 0.55 0.59 0.64 0.67 0.65 0.60 0.56 0.51 0.43 0.37 0.31 0.28 0.29 0.30 0.32 0.34 0.34 0.34 0.35 0.36", "r²SCAN, half a hole": "0.00 0.00 0.00 0.02 0.05 0.10 0.20 0.38 0.63 0.94 1.03 0.91 0.93 0.86 0.64 0.54 0.61 0.71 0.70 0.68 0.67 0.67 0.70 0.74 0.78 0.79 0.78 0.75 0.65 0.54 0.43 0.36 0.34 0.34 0.35 0.37 0.38 0.38 0.39 0.40 0.39", "LAK, whole hole": "0.00 0.00 0.00 0.00 0.02 0.05 0.14 0.34 0.64 0.89 0.98 0.87 0.73 0.63 0.54 0.51 0.53 0.58 0.60 0.54 0.50 0.50 0.54 0.60 0.64 0.62 0.58 0.54 0.52 0.45 0.38 0.32 0.28 0.28 0.30 0.31 0.33 0.34 0.33 0.34 0.35"}, "peaks_in_eV_(and_Mb)": {"r²SCAN, whole hole": "532.9 (1.01), 536.8 (0.62), 540.0 (0.67)", "r²SCAN, half a hole": "532.9 (1.04), 534.1 (0.93), 536.7 (0.72), 540.4 (0.79)", "LAK, whole hole": "532.9 (0.98), 536.8 (0.60), 540.1 (0.64)"}, "edge_eV": {"r²SCAN, whole hole": 531.32, "r²SCAN, half a hole": 531.16, "LAK, whole hole": 531.31}, "mean_energy_eV": {"r²SCAN, whole hole": 538.31, "r²SCAN, half a hole": 538.39, "LAK, whole hole": 538.31}}, "absorption_with_the_defect": {"cross-section_in_Mb_at_every_0.5_eV_from_528_eV": {"r²SCAN, whole hole": "0.00 0.00 0.00 0.00 0.01 0.04 0.13 0.37 0.81 1.25 1.37 1.17 0.79 0.59 0.54 0.54 0.61 0.67 0.67 0.55 0.45 0.44 0.45 0.48 0.46 0.41 0.38 0.34 0.31 0.28 0.25 0.24 0.24 0.25 0.27 0.31 0.35 0.41 0.45 0.46 0.46", "r²SCAN, half a hole": "0.00 0.00 0.00 0.01 0.03 0.09 0.21 0.45 0.81 1.22 1.54 1.39 1.00 0.78 0.69 0.75 0.82 0.86 0.81 0.68 0.60 0.58 0.59 0.57 0.54 0.52 0.48 0.44 0.38 0.32 0.28 0.27 0.26 0.28 0.31 0.34 0.39 0.44 0.45 0.47 0.51", "LAK, whole hole": "0.00 0.00 0.00 0.00 0.01 0.05 0.14 0.39 0.84 1.25 1.33 1.14 0.78 0.59 0.53 0.51 0.56 0.63 0.63 0.52 0.42 0.41 0.43 0.46 0.44 0.40 0.37 0.34 0.32 0.29 0.25 0.24 0.24 0.25 0.27 0.31 0.35 0.40 0.45 0.45 0.45"}, "peaks_in_eV_(and_Mb)": {"r²SCAN, whole hole": "532.9 (1.37), 536.7 (0.69), 539.5 (0.48)", "r²SCAN, half a hole": "533.1 (1.56), 536.5 (0.86)", "LAK, whole hole": "532.9 (1.34), 536.8 (0.64), 539.6 (0.46)"}, "edge_eV": {"r²SCAN, whole hole": 531.29, "r²SCAN, half a hole": 531.11, "LAK, whole hole": 531.27}, "mean_energy_eV": {"r²SCAN, whole hole": 537.78, "r²SCAN, half a hole": 537.69, "LAK, whole hole": 537.77}}, "change_from_the_perfect_film_eV": {"edge": {"r²SCAN, whole hole": -0.03, "r²SCAN, half a hole": -0.05, "LAK, whole hole": -0.04}, "mean energy": {"r²SCAN, whole hole": -0.52, "r²SCAN, half a hole": -0.71, "LAK, whole hole": -0.54}}, "run_times": ["r²SCAN ground state, with core levels and field gradients, in VASP, 2 runs (179 to 180 atoms): 531 to 620 s each on 16 vCPUs (Intel Xeon).", "r²SCAN single point with a core hole, and its absorption at that density, in VASP, 2 runs (179 to 180 atoms): 1,816 to 2,182 s each on 16 vCPUs (AMD EPYC, Intel Xeon).", "r²SCAN single point with half a core hole, and its absorption at that density, in VASP, 2 runs (179 to 180 atoms): 2,085 to 2,609 s each on 16 vCPUs (AMD EPYC, Intel Xeon).", "LAK single point with a core hole, and its absorption at that density, in VASP, 2 runs (179 to 180 atoms): 1,814 to 3,266 s each on 16 vCPUs (AMD EPYC).", "LAK ground state, with core levels and field gradients, in VASP, 2 runs (179 to 180 atoms): 835 to 4,996 s each on 16 vCPUs (AMD EPYC)."]}